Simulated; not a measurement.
{"material": "P4₁2₁2 SiO₂(001) on I4/mmm WSi₂(001)", "what": "A dielectric film's permittivity, and the inverse capacitance of its ideal interface, calculated in r²SCAN+rVV10", "check_against_measurements": "The interface capacitance from this method failed its check against measurements, so it is only an ideal, abrupt interface's and shouldn't be taken for a real device's. On six measured capacitors it did worse than guessing, being about 60 m²/F too low for two of amorphous Al₂O₃, for which sapphire stood in, and from 7 too low to 9 too high for the others. The permittivities were far better than guessing, but also missed the bars that were set beforehand: the static one through a few crystals with soft modes, and the electronic one narrowly.", "cell": {"method": "Both lattices are from r²SCAN+rVV10 in VASP, and the electrode is strained to fit the film. This is the pair's smallest fit, whose faces needn't be those that would grow. The learned potential PET-MAD, with D3's dispersion, relaxed 32 placings and chose the endings and how the two lie. r²SCAN+rVV10 in our DFT code then relaxed the stack to 0.01 eV/Å, within any symmetry that it nearly had, and with the electrode's last 3 Å held where that potential left it. The DFT runs have no spin. It wasn't searched for unstable modes, and nothing tests whether the two would react.", "film": {"bulk_lattice_lengths_A": [4.954, 4.954, 6.855], "atoms": 90, "thickness_between_outer_atoms_A": 25.7, "plane_at_the_interface_before_relaxing": "2 O"}, "electrode": {"bulk_lattice_lengths_A": [3.204, 3.204, 7.795], "atoms": 45, "thickness_between_outer_atoms_A": 10.7, "plane_at_the_interface_before_relaxing": "5 Si", "strain_in_the_plane": "−2.2% and −2.2%"}, "shortest_distance_across": "1.65 Å, from the electrode's Si to the film's O"}, "with_frozen_ions": {"method": "r²SCAN+rVV10, with electrons and then holes drawn in by a charged sheet over the film. The ions are frozen.", "program": "our DFT code", "no_value": "The gate changed the filling of the film's own levels by more than our limit, which is 2% of the added carriers, with both electrons and holes. That says nothing of a real stack's leakage, since this functional's gaps are too narrow and the levels may belong to the film's cut faces."}, "bulk_crystal": {"method": "The dielectric response of the film's bulk crystal in r²SCAN+rVV10, along the film's normal, at 0 K and in a fixed cell", "program": "our DFT code", "known_error": "Against measurements, the electronic value was 5% too high on average (41 crystals). The static one was a median of 5% off (43), but up to 60% too high where a mode is soft, and over three times too high in rutile.", "pressure_at_this_lattice_GPa": -0.6, "static_permittivity": 3.85, "electronic_permittivity": 2.24}, "structure": {"about": "As relaxed above. The first 90 atoms are the film's.", "cell_in_the_plane_A": [[4.954, 4.954], [-4.954, 4.954]], "symbols": "O Si O O Si O O Si O O Si O O Si O O Si O O Si O O Si O O Si O O Si O O Si O O Si O O Si O O Si O O Si O O Si O O Si O O Si O O Si O O Si O O Si O O Si O O Si O O Si O O Si O O Si O O Si O O Si O O Si O O Si O Si W Si Si W Si Si W Si Si W Si Si W Si Si W Si Si W Si Si W Si Si W Si Si W Si Si W Si Si W Si Si W Si Si W Si Si W Si", "positions_A": "-4.07 6.63 43.80; -4.45 5.94 42.50; 1.46 4.32 41.88; 0.86 1.79 41.07; 1.43 3.20 40.67; 2.97 3.15 40.15; 0.53 3.84 39.48; 3.98 3.75 39.05; -1.27 5.44 38.53; -1.15 7.90 37.66; -1.52 6.38 37.25; -3.08 6.27 36.84; -0.61 5.94 36.00; 0.86 0.86 35.68; 1.24 4.24 35.26; 1.06 1.78 34.38; 1.46 3.30 33.98; 3.01 3.36 33.55; 0.56 3.77 32.73; 3.94 3.82 32.30; -1.22 5.42 31.79; -1.36 7.90 30.99; -1.57 6.37 30.53; -3.10 6.12 30.09; -0.62 6.05 29.27; 0.86 0.80 28.87; 1.19 4.26 28.61; 1.09 1.81 27.64; 1.46 3.34 27.31; 3.02 3.43 26.90; 0.58 3.86 26.07; 3.84 3.79 25.56; -1.13 5.38 24.88; -1.65 7.86 24.31; -1.58 6.37 23.69; -3.02 5.88 23.15; -0.52 6.37 22.47; -4.14 5.71 21.99; 1.21 4.42 21.95; 0.93 1.98 20.96; 0.96 3.54 20.63; 2.17 3.79 19.59; -0.46 4.01 20.01; -1.77 7.99 18.58; -2.41 6.49 18.20; 3.76 5.73 42.26; 2.27 5.67 41.91; -3.93 4.42 42.12; 1.44 6.91 41.45; -3.47 3.52 40.91; -1.94 3.76 40.43; 0.53 8.56 39.60; -1.03 3.96 39.11; 3.62 5.31 38.77; -1.41 2.87 37.98; -1.62 1.34 37.51; 1.81 6.12 37.01; -0.64 1.00 36.26; 0.96 5.78 35.68; -3.84 4.28 35.25; 1.36 6.75 34.45; -3.46 3.33 33.99; -1.93 3.60 33.54; 0.53 8.58 32.73; -0.98 3.91 32.28; 3.67 5.38 31.94; -1.27 2.90 31.06; -1.58 1.37 30.66; 1.83 6.22 30.22; -0.66 0.92 29.41; 0.95 5.82 28.93; -3.84 4.25 28.35; 1.35 6.71 27.63; -3.49 3.28 27.10; -1.99 3.54 26.59; 0.45 8.47 25.86; -0.90 3.89 25.45; 3.61 5.35 25.20; -0.97 2.83 24.24; -1.50 1.34 23.90; 1.91 6.42 23.46; -0.65 0.73 22.67; 1.03 6.01 22.17; -3.96 4.35 21.17; 1.51 6.79 20.83; 1.08 8.15 20.06; -2.78 3.60 18.91; -0.32 7.87 19.31; -1.16 3.71 18.57; -0.75 2.18 18.10; 3.23 4.02 6.00; 2.23 6.00 7.34; 3.22 4.02 8.59; 2.23 6.00 9.91; 3.22 4.01 11.23; 2.24 5.99 12.56; 3.25 4.01 13.87; 2.24 5.97 15.10; 3.26 4.03 16.50; 1.24 7.99 6.00; -4.70 5.01 7.34; 1.24 7.98 8.59; -4.71 5.01 9.91; 1.23 7.99 11.23; -4.71 5.02 12.55; 1.24 7.97 13.85; -4.69 5.02 15.16; 1.23 7.96 16.37; -2.72 6.01 6.00; 1.24 3.03 7.34; -2.72 6.00 8.59; 1.24 3.03 9.91; -2.72 6.00 11.24; 1.24 3.04 12.55; -2.72 6.03 13.87; 1.24 3.07 15.15; -2.65 6.13 16.57; 0.25 5.02 6.00; -0.74 6.99 7.34; 0.25 5.01 8.59; -0.74 6.99 9.91; 0.25 5.01 11.24; -0.74 6.98 12.55; 0.24 5.01 13.89; -0.69 6.95 15.19; -0.04 4.87 16.75; -0.74 2.04 6.00; -1.73 4.02 7.34; -0.74 2.04 8.59; -1.73 4.02 9.91; -0.74 2.05 11.23; -1.73 4.03 12.55; -0.76 2.04 13.86; -1.81 4.03 15.15; -0.73 2.01 16.45"}, "run_times": ["structure search with the learned potential PET-MAD and D3 (135 atoms): 467 s on 16 vCPUs (AMD EPYC).", "r²SCAN+rVV10 relaxation of the stack in our DFT code (135 atoms): 904 s on 16 vCPUs (AMD EPYC).", "r²SCAN+rVV10 gating of the stack with frozen ions in our DFT code, 2 runs (135 atoms): 515 to 528 s each on 16 vCPUs (AMD EPYC).", "r²SCAN+rVV10 dielectric response of the bulk crystal in our DFT code (12 atoms): 39 s on 16 vCPUs (AMD EPYC)."]}